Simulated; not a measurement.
{"formula": "Na4CeO4", "space_group": "C2/m", "property": "spin–orbit splittings at the band edges", "method": {"name": "r²SCAN with spin–orbit coupling", "program": "dft", "known_error": "In our tests on 11 semiconductors with no atom heavier than tellurium, r²SCAN's split-off energies were typically 5% under the measured ones (in Carrier and Wei, arXiv:cond-mat/0403409), while its gaps are usually too narrow, and its spin splittings have had only one test against measurement (Sakano et al., arXiv:1205.3005)."}, "notes": ["The bands, and so the gap, were made self-consistent with spin–orbit coupling, with no atom moved.", "The crystal has an inversion, which with time reversal keeps every level twofold, so no band's spins are split.", "Coordinates of k are in the reciprocal axes of the conventional cell.", "The remaining notes are on the crystal's structure and ground state.", "The gap in r²SCAN is typically 20 to 30% too narrow, by our tests."], "values": {"r²SCAN_gap_without_the_coupling_eV": 2.54, "r²SCAN_gap_with_the_coupling_eV": 2.48, "valence_top_at": "near k = (0.01, 0.18, −0.01)", "conduction_bottom_at": "zone-boundary point k = (1, 0, −0.5)", "valence_spin_splitting_meV": 0, "valence_spin_splitting_coefficient_α_eV_Å": 0, "conduction_spin_splitting_meV": 0, "conduction_spin_splitting_coefficient_α_eV_Å": 0}, "structure": {"cell": {"a": 11.368, "b": 3.52, "c": 8.16, "beta": 121.89}, "sites": [["Na", "4i", 0.2049, 0, 0.8192], ["Na", "4i", 0.3653, 0, 0.6024], ["Ce", "2a", 0, 0, 0], ["O", "4i", 0.1996, 0, 0.2775], ["O", "4i", 0.4247, 0, 0.109]], "relaxed_in": "r²SCAN", "starting_structure": "a calculated one from the Alexandria database"}, "ground_state": {"method": "r²SCAN", "program": "dft", "energy_above_hull_meV_per_atom": 10, "magnetic_order": "none"}, "notes_on_the_results": {"notes": ["Without the coupling, neither edge is a threefold level that lies clear of the other bands, so no split-off energy is given."]}, "run_times": {"this_property": ["r²SCAN+SOC single point with band energies (9 atoms, 81 k-points, with a search for the band edges over many further k-points): 7 s on 16 vCPUs (AMD EPYC)."]}}